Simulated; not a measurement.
{"formula": "Cs2CuMgCl5", "space_group": "Cmc2_1", "property": "Bader charges", "method": {"name": "r²SCAN+rVV10, with Bader's analysis of the density", "program": "our DFT code", "known_error": "In our tests on over 100 crystals, our DFT code's and VASP's mean charges of an element differed by 0.01 e in the median, and by about 0.3 e at most, in perchlorates, where our DFT code's match a calculation with all the electrons."}, "notes": ["Sites are numbered by element in the order of the structure's list, and are given only where an element's atoms differ by 0.05 e or more.", "A Bader charge is not an oxidation state: in a salt it's usually smaller, and in an alloy it also counts how the atoms share the space.", "Our own script averages the atoms' charges, and gives any maximum of the density on a bond between two like atoms of a non-metal or metalloid to those atoms.", "The remaining notes are on the crystal's structure and ground state.", "r²SCAN binds monovalent Cu in halides too weakly against divalent Cu and the metal, by 0.3 to 0.5 eV for each Cu atom in our tests against measurement. So it makes the real CuCl, CuBr and CuI unstable, and halides with less Cu too stable.", "r²SCAN+rVV10 puts Cu's and Ag's filled d levels too high, so such a compound's gap is typically 1 to 2 eV too narrow, and can close."], "values": {"mean_charges_e": {"Cs": 0.86, "Cu": 0.62, "Mg": 1.74, "Cl": -0.82}, "charges_of_unlike_sites_e": {"Cl1": -0.75, "Cl2": -0.87, "Cl3": -0.85, "Cl4": -0.85, "Cl5": -0.75}, "mean_basin_volumes_Å3": {"Cs": 35.8, "Cu": 15.9, "Mg": 5.8, "Cl": 32.2}}, "structure": {"cell": {"a": 3.945, "b": 19.893, "c": 13.379}, "sites": [["Cs", "4a", 0, 0.1171, 0], ["Cs", "4a", 0, 0.1286, 0.3888], ["Cu", "4a", 0, 0.429, 0.2467], ["Mg", "4a", 0, 0.2099, 0.679], ["Cl", "4a", 0, 0.0837, 0.6579], ["Cl", "4a", 0, 0.286, 0.0564], ["Cl", "4a", 0, 0.3047, 0.3072], ["Cl", "4a", 0, 0.3302, 0.6936], ["Cl", "4a", 0, 0.4933, 0.382]], "relaxed_in": "r²SCAN+rVV10", "starting_structure": "a calculated one from the Alexandria database"}, "ground_state": {"method": "r²SCAN+rVV10", "program": "our DFT code", "energy_above_hull_meV_per_atom": 73, "magnetic_order": "none"}, "notes_on_the_results": {"notes": ["The basins leave out 3% of the cell, where the density is under 0.001 electrons per bohr³."]}, "run_times": {"this_property": ["Our DFT code, r²SCAN+rVV10 single point with Bader charges (18 atoms, 80 k-points): 30 s on 16 vCPUs (Intel Xeon)."]}}